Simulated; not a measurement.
{"step": "Ti(NH2)F* → Ti(NH2)* + F*", "face": "TiN(100)", "about": "Part of a network of reactions for the thermal atomic layer deposition of TiN on itself. The slab was cut from the crystal at rev-vdW-DF2's lattice (a = 4.230 Å), and is 6.4 Å thick, with its lowest 50% of atoms held and N and Ti outermost. In rev-vdW-DF2 it had the lowest surface energy of 6 endings with the film's own formula, of 6 low-index faces that aren't polar, each in its smallest cell. In rev-vdW-DF2's tests of this slab with Cl, CO and an adatom, a finer k-mesh than the energies' moved an energy of adsorption by up to 0.03 eV (1.4%), a wider cell (where the site was the same) by 0.010 eV (0.5%), and more held layers by 0.12 eV (6.2%), where the percentages are of those energies' mean size. Its low work function can bring the program's warning of density in the vacuum, but 7.5 Å more vacuum moved the energies of NH₃, NH₂ and Br by under 0.001 eV (0.1% of their binding). Vibrations are taken on a rigid slab, so by the reduced mass the stretch of a bond to one of its N, other than H's, can be a quarter or more too low.", "method": "Plane-wave PAW DFT in our DFT code. rev-vdW-DF2 made the structures and vibrations, from starts that learned potentials proposed, and r²SCAN+rVV10, optB88-vdW and RPBE are single points on those structures. optB88-vdW is close kin to rev-vdW-DF2, so their agreement shows little, and RPBE has no dispersion, so it binds large fragments too weakly. A star marks what is adsorbed. Each fragment is alone in its cell on a clean face, where a film that grows is crowded and rough. Energies are electronic, with no zero-point energy unless they say so. The slab is Ti48N48, with its lowest 48 atoms held, in a cell of 1.07 nm² by 25 Å, with a dipole correction. Its k-mesh is 2×2 shifted for structures and 3×3 for energies, which are extrapolated from a Gaussian smearing of 0.2 eV. Each energy had a search for lower electronic states. rev-vdW-DF2's also tested for a magnet, and the other methods have spin only where it found one. Wavenumbers are with the slab held still, so by the reduced mass the stretch of a bond to one of its atoms is too low, by up to about half where that atom is much the lighter. Reactants and products are each at their lowest found, and apart, from runs that aren't among those timed here. Atoms count as bonded within 1.22 times the sum of their covalent radii plus 0.1 Å, and hollows of different stacking aren't told apart.", "search": "The learned potential PET-MAD began 18 scans and 40 guesses with the bonds half made, and refined the lowest, which it also tried at 24 other places. Another learned potential climbed from 32 copies of the lowest tops. DFT tried 3 of the lowest paths, and a lower one may exist. Moves between sites and conformers are taken to be faster than the step. One calculator jumped between all these structures, which is the likely cause of any warning on its trajectory's energy.", "known_errors": ["Against 15 barriers of small molecules on Ru, Rh, Ir and NiAl, derived from measurements (three are those of functionals that match molecular beams, one of them RPBE), the mean absolute error was 0.41 eV (46% of the mean size) in rev-vdW-DF2, 0.50 (55%) in r²SCAN+rVV10, 0.35 (39%) in optB88-vdW and 0.16 (18%) in RPBE. On average rev-vdW-DF2 put the 7 from the gas 0.56 eV (77%) too low, the 5 splittings on the surface 0.29 eV (31%) too low and the 3 recombinations 0.28 eV (22%) too high. In rev-vdW-DF2, 29 differences between them of over 0.2 eV (0.87 on average) were 58% off, and 86% had the right sign. So rev-vdW-DF2 missed our pass mark (0.2 eV and 25%, with differences under 50% off and 85% right in sign). RPBE met it. Trends between faces are barely tested. No measured case had a halogen, a precursor or a large ligand, or was on Mo or a silicide.", "In all 26 whole reactions that were checked against tabulated enthalpies (of metal halides, carbonyls and RuO₄), all four methods put the way from the gaseous precursor to the film too far uphill, by a mean 1.6 to 1.9 eV a molecule (47% to 57% of the mean size). Their spread doesn't show this error, and how it's shared among the steps is unknown.", "A random 162 steps were searched again on PET-MAD alone, about three times as hard and from another seed. In rev-vdW-DF2 its top was over 0.1 eV lower (about 14% of a typical barrier) in 24, and that much higher in 11. Only 10 of the lower ones were converged saddles that lead to the products, and those were at most 0.5 eV lower.", "As a test of the program alone, VASP made r²SCAN+rVV10 single points on the same structures for 1099 steps of smaller fragments without spin. Its barriers differed from our DFT code's by a mean 0.004 eV (0.6% of their mean size), and by at most 0.03."], "outcome": "The top is a saddle that was converged on DFT's forces, with a negative curvature along its mode. DFT relaxations from its two sides gave the structures before and after it. Those could stop at 0.05 eV/Å, so either may be a shelf and no true minimum.", "top_above_the_reactants_eV": {"rev-vdW-DF2": 1.94, "r²SCAN+rVV10": 2.05, "optB88-vdW": 1.92, "RPBE": 1.62, "range": "0.43 eV, 23% of their mean size (0.13 eV without RPBE)"}, "reaction_energy_eV": {"rev-vdW-DF2": 1.61, "r²SCAN+rVV10": 1.51, "optB88-vdW": 1.58, "RPBE": 1.47, "range": "0.14 eV, 9% of their mean size (0.10 eV without RPBE)", "signs": "agree"}, "rates": {"about": "By transition-state theory, at kT/h over the highest in free energy of the top and the two sides, with no tunnelling, diffusion or count of equivalent paths. Where two fragments meet, a constant is per site, and is to be multiplied by both coverages. The adsorbate's atoms vibrate harmonically on a rigid slab, with imaginary modes and those under 50 cm⁻¹ raised to that, which understates the entropy of what is loosely bound.", "°C": [200, 300, 400], "forward": {"rev-vdW-DF2_zero_point_change_to_the_top_eV": -0.06, "rev-vdW-DF2_prefactor_over_the_top_at_300_°C_per_s": "6.0e+13", "log10_rate_constant_per_s": {"rev-vdW-DF2": [-6.3, -2.7, -0.2], "r²SCAN+rVV10": [-7.5, -3.7, -1.1], "optB88-vdW": [-6.1, -2.6, -0.1], "RPBE": [-2.9, 0.1, 2.2], "range": [4.6, 3.8, 3.3], "range_without_RPBE": [1.4, 1.1, 1.0]}}, "backward": {"rev-vdW-DF2_zero_point_change_to_the_top_eV": -0.04, "rev-vdW-DF2_prefactor_over_the_top_at_300_°C_per_s": "3.2e+13", "log10_rate_constant_per_s": {"rev-vdW-DF2": [10.5, 11.1, 11.5], "r²SCAN+rVV10": [8.2, 9.2, 9.9], "optB88-vdW": [10.3, 10.9, 11.4], "RPBE": [12.3, 12.6, 12.8], "range": [4.1, 3.4, 2.9], "range_without_RPBE": [2.3, 1.9, 1.6]}}}, "in_rev-vdW-DF2": {"apart": {"Ti(NH2)F*": "Ti to 1 N and 4 Ti; F to 1 Ti; N to 1 Ti", "Ti(NH2)*": "Ti to 1 N and 4 Ti; N to 1 Ti", "F*": "F to 1 Ti"}, "along_the_path": {"before": {"eV_against_the_top_on_the_structures_mesh": -1.96, "parting_Ti1–F2_Å": 1.91, "bonded": "Ti to 1 N and 4 Ti; F to 1 Ti; N to 1 Ti"}, "top": {"eV_against_the_top_on_the_structures_mesh": 0.0, "parting_Ti1–F2_Å": 2.87, "bonded": "Ti to 2 N and 2 Ti; F to 1 Ti"}, "after": {"eV_against_the_top_on_the_structures_mesh": -0.01, "parting_Ti1–F2_Å": 3.24, "bonded": "Ti to 2 N and 2 Ti; F to 1 Ti"}}, "at_the_top": {"bonds_to_the_slab_Å": {"Ti1–N(s)": [2.1, 2.2], "Ti1–Ti(s)": [2.5, 2.55], "F2–Ti(s)": [1.89]}, "own_bonds_Å": {"Ti1–N3": 1.94, "N3–H4": 1.02, "N3–H5": 1.02}, "bader_charge_e": -0.01, "bader_charges_e": {"Ti1": 1.3, "F2": -0.73, "N3": -1.26, "H4": 0.34, "H5": 0.34}, "work_function_eV": {"clean": 3.17, "with_it": 3.74}, "d_band_centre_of_the_bonded_atoms_when_clean_eV": 0.79, "largest_move_of_a_slab_atom_Å": 0.28, "wavenumbers_cm-1": "25i 54 61 143 157 183 232 244 381 447 475 623 1473 3381 3471", "structure_Å": "Ti1 0.00 0.00 1.70; F2 -2.49 -1.40 1.99; N3 0.17 0.53 3.55; H4 1.01 0.43 4.13; H5 -0.60 0.83 4.16; Ti(s) -1.25 1.08 -0.18; Ti(s) 1.57 -0.82 -0.14; N(s) -0.62 -1.09 0.02; N(s) 0.92 1.27 0.15; Ti(s) -2.77 -1.55 0.13"}}, "run_times": ["a search for a fragment's poses with the learned potential PET-MAD (101 atoms): 366 s on 16 vCPUs (Intel Xeon).", "a search for a step's saddles with the learned potential PET-MAD (101 atoms): 1,212 s on 16 vCPUs (Intel Xeon).", "rev-vdW-DF2 search for a saddle and its ends in our DFT code, with the learned potential PET-MAD choosing the steps, 2 runs (101 atoms): 1,164 to 1,417 s each on 16 vCPUs (Intel Xeon).", "rev-vdW-DF2 relaxation of a slab in our DFT code (96 atoms): 72 s on 16 vCPUs (Intel Xeon).", "rev-vdW-DF2 single point on a slab in our DFT code, with a search for lower electronic states, 3 runs (96 to 101 atoms): 53 to 406 s each on 16 vCPUs (AMD EPYC, Intel Xeon).", "r²SCAN+rVV10 single point on a slab in our DFT code, with a search for lower electronic states, 2 runs (96 to 101 atoms): 141 to 713 s each on 16 vCPUs (AMD EPYC, Intel Xeon).", "optB88-vdW single point on a slab in our DFT code, with a search for lower electronic states, 2 runs (96 to 101 atoms): 53 to 56 s each on 16 vCPUs (AMD EPYC).", "RPBE single point on a slab in our DFT code, with a search for lower electronic states, 2 runs (96 to 101 atoms): 46 to 125 s each on 16 vCPUs (AMD EPYC, Intel Xeon).", "searches for saddles and their ends with a learned potential, and not DFT (101 atoms): 26 s on one shared H100.", "rev-vdW-DF2 force constants of an adsorbate by finite differences in our DFT code (101 atoms): 1,090 s on 16 vCPUs (Intel Xeon)."]}